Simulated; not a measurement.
{"formula": "Ni2GaO2(BO3)", "space_group": "Pbam", "property": "infrared spectrum", "method": {"name": "r²SCAN+U (U = 2.4 eV on Ni), from the harmonic vibrations at Γ and the Born charges, with those charges from Berry phases, and with the electronic permittivity in HSE06", "program": "dft", "known_error": "In our tests of r²SCAN on 200 measured infrared and Raman lines of 41 crystals, half of the frequencies were within 1.6% and nine in ten within 7%, soft ones worst, but no intensity was compared with a measurement; none of those tests was on a magnet."}, "notes": ["By symmetry, the optical modes are 16Ag + 16B1g + 8B2g + 8B3g, seen in Raman spectra alone; 9B1u + 19B2u + 19B3u, seen in infrared spectra alone; and 10Au, seen in neither.", "Only a few kinds of bond are examined in naming a mode's motion, so it may also stretch others.", "The lines are at their harmonic, transverse frequencies. Stability away from Γ wasn't calculated. Intensities are areas, averaged over directions and for a mole of the formula as it's written. A relative one has the largest as 100, and is null where symmetry forbids the line. Brackets give the direction of the field that is absorbed. Only the main shares of the kinetic energy are given.", "The remaining notes are on the crystal's structure and ground state.", "In our tests on oxides of divalent Mn or Ni, the gap in r²SCAN with a U was mostly too narrow, by up to 1.8 eV.", "r²SCAN+U can choose the wrong magnetic order, or give one to a crystal that really has none."], "caution": "Some of these results are doubtful; see the notes after them.", "values": {"infrared_active_lines": 47, "strongest_line_cm-1": 1235, "its_intensity_km_per_mol": 1332, "total_intensity_km_per_mol": 6446, "highest_polar_longitudinal_frequency_cm-1": 1373, "lines": [{"frequency_cm-1": 71, "symmetry": "Au", "relative_intensity": null, "raman_active": false, "kinetic_energy": "Ni 48%, O 27%, Ga 25%"}, {"frequency_cm-1": 91, "symmetry": "B2g", "relative_intensity": null, "raman_active": true, "kinetic_energy": "Ga 39%, Ni 35%, O 25%"}, {"frequency_cm-1": 98, "symmetry": "Au", "relative_intensity": null, "raman_active": false, "kinetic_energy": "Ni 57%, O 26%, Ga 17%"}, {"frequency_cm-1": 122, "symmetry": "B2u (∥ b)", "relative_intensity": 0, "raman_active": false, "kinetic_energy": "Ni 44%, Ga 35%, O 19%"}, {"frequency_cm-1": 124, "symmetry": "B3g", "relative_intensity": null, "raman_active": true, "kinetic_energy": "Ga 39%, Ni 37%, O 24%"}, {"frequency_cm-1": 125, "symmetry": "B1u (∥ c)", "relative_intensity": 0, "raman_active": false, "kinetic_energy": "Ni 66%, O 21%"}, {"frequency_cm-1": 129, "symmetry": "B3g", "relative_intensity": null, "raman_active": true, "kinetic_energy": "Ga 42%, Ni 38%, O 20%"}, {"frequency_cm-1": 130, "symmetry": "Ag", "relative_intensity": null, "raman_active": true, "kinetic_energy": "Ni 48%, Ga 27%, O 22%"}, {"frequency_cm-1": 148, "symmetry": "B2u (∥ b)", "relative_intensity": 0, "raman_active": false, "kinetic_energy": "Ni 57%, Ga 35%"}, {"frequency_cm-1": 151, "symmetry": "B3u (∥ a)", "relative_intensity": 0, "raman_active": false, "kinetic_energy": "Ni 71%, Ga 18%"}, {"frequency_cm-1": 153, "symmetry": "Ag", "relative_intensity": null, "raman_active": true, "kinetic_energy": "Ga 76%, O 16%"}, {"frequency_cm-1": 155, "symmetry": "B2g", "relative_intensity": null, "raman_active": true, "kinetic_energy": "Ga 44%, Ni 37%, O 16%"}, {"frequency_cm-1": 160, "symmetry": "B3u (∥ a)", "relative_intensity": 0, "raman_active": false, "kinetic_energy": "Ni 59%, Ga 32%"}, {"frequency_cm-1": 165, "symmetry": "B1g", "relative_intensity": null, "raman_active": true, "kinetic_energy": "Ga 60%, Ni 34%"}, {"frequency_cm-1": 170, "symmetry": "Au", "relative_intensity": null, "raman_active": false, "kinetic_energy": "Ni 54%, Ga 33%"}, {"frequency_cm-1": 171, "symmetry": "B1u (∥ c)", "relative_intensity": 0, "raman_active": false, "kinetic_energy": "Ni 69%, Ga 20%"}, {"frequency_cm-1": 177, "symmetry": "B1u (∥ c)", "relative_intensity": 0, "raman_active": false, "kinetic_energy": "Ni 63%, Ga 27%"}, {"frequency_cm-1": 178, "symmetry": "Au", "relative_intensity": null, "raman_active": false, "kinetic_energy": "Ni 83%"}, {"frequency_cm-1": 178, "symmetry": "B2u (∥ b)", "relative_intensity": 0, "raman_active": false, "kinetic_energy": "Ni 73%, O 17%"}, {"frequency_cm-1": 182, "symmetry": "Ag", "relative_intensity": null, "raman_active": true, "kinetic_energy": "Ni 61%, Ga 20%, O 17%"}, {"frequency_cm-1": 198, "symmetry": "B3u (∥ a)", "relative_intensity": 0, "raman_active": false, "kinetic_energy": "Ni 59%, Ga 26%"}, {"frequency_cm-1": 201, "symmetry": "B1g", "relative_intensity": null, "raman_active": true, "kinetic_energy": "Ni 71%, O 17%"}, {"frequency_cm-1": 210, "symmetry": "B3u (∥ a)", "relative_intensity": 0, "raman_active": false, "kinetic_energy": "Ni 67%, O 17%"}, {"frequency_cm-1": 227, "symmetry": "B3u (∥ a)", "relative_intensity": 0, "raman_active": false, "kinetic_energy": "Ni 81%"}, {"frequency_cm-1": 234, "symmetry": "B1g", "relative_intensity": null, "raman_active": true, "kinetic_energy": "Ga 78%, O 19%"}, {"frequency_cm-1": 250, "symmetry": "B2u (∥ b)", "relative_intensity": 2, "raman_active": false, "kinetic_energy": "Ni 67%, Ga 24%"}, {"frequency_cm-1": 252, "symmetry": "B3g", "relative_intensity": null, "raman_active": true, "kinetic_energy": "O 74%, B 21%", "motion": "shifts BO₃ groups"}, {"frequency_cm-1": 258, "symmetry": "B2u (∥ b)", "relative_intensity": 0, "raman_active": false, "kinetic_energy": "Ni 86%"}, {"frequency_cm-1": 264, "symmetry": "Au", "relative_intensity": null, "raman_active": false, "kinetic_energy": "O 75%, B 19%", "motion": "shifts BO₃ groups"}, {"frequency_cm-1": 267, "symmetry": "B2g", "relative_intensity": null, "raman_active": true, "kinetic_energy": "O 83%", "motion": "stretches Ni–O"}, {"frequency_cm-1": 275, "symmetry": "B3u (∥ a)", "relative_intensity": 2, "raman_active": false, "kinetic_energy": "Ni 64%, Ga 26%"}, {"frequency_cm-1": 277, "symmetry": "B1u (∥ c)", "relative_intensity": 23, "raman_active": false, "kinetic_energy": "O 73%, Ni 16%", "motion": "stretches Ni–O"}, {"frequency_cm-1": 281, "symmetry": "B1g", "relative_intensity": null, "raman_active": true, "kinetic_energy": "Ni 66%, Ga 29%"}, {"frequency_cm-1": 285, "symmetry": "B2g", "relative_intensity": null, "raman_active": true, "kinetic_energy": "O 84%", "motion": "turns BO₃ groups"}, {"frequency_cm-1": 288, "symmetry": "B3g", "relative_intensity": null, "raman_active": true, "kinetic_energy": "O 92%", "motion": "turns BO₃ groups"}, {"frequency_cm-1": 296, "symmetry": "B1u (∥ c)", "relative_intensity": 10, "raman_active": false, "kinetic_energy": "O 76%, Ni 17%", "motion": "turns BO₃ groups"}, {"frequency_cm-1": 297, "symmetry": "B2g", "relative_intensity": null, "raman_active": true, "kinetic_energy": "O 83%", "motion": "turns BO₃ groups"}, {"frequency_cm-1": 300, "symmetry": "B2u (∥ b)", "relative_intensity": 0, "raman_active": false, "kinetic_energy": "Ni 86%"}, {"frequency_cm-1": 301, "symmetry": "Ag", "relative_intensity": null, "raman_active": true, "kinetic_energy": "Ga 40%, Ni 38%, O 20%"}, {"frequency_cm-1": 308, "symmetry": "Au", "relative_intensity": null, "raman_active": false, "kinetic_energy": "O 73%, Ni 27%", "motion": "turns BO₃ groups"}, {"frequency_cm-1": 310, "symmetry": "B2u (∥ b)", "relative_intensity": 0, "raman_active": false, "kinetic_energy": "Ni 41%, Ga 30%, O 25%"}, {"frequency_cm-1": 312, "symmetry": "B3g", "relative_intensity": null, "raman_active": true, "kinetic_energy": "O 82%, Ni 17%", "motion": "turns BO₃ groups"}, {"frequency_cm-1": 317, "symmetry": "Ag", "relative_intensity": null, "raman_active": true, "kinetic_energy": "O 67%, Ni 16%", "motion": "shifts BO₃ groups"}, {"frequency_cm-1": 323, "symmetry": "Au", "relative_intensity": null, "raman_active": false, "kinetic_energy": "O 76%, Ni 20%", "motion": "turns BO₃ groups"}, {"frequency_cm-1": 324, "symmetry": "Ag", "relative_intensity": null, "raman_active": true, "kinetic_energy": "O 69%", "motion": "shifts BO₃ groups"}, {"frequency_cm-1": 325, "symmetry": "B1g", "relative_intensity": null, "raman_active": true, "kinetic_energy": "O 84%, B 16%", "motion": "shifts BO₃ groups"}, {"frequency_cm-1": 328, "symmetry": "B2u (∥ b)", "relative_intensity": 0, "raman_active": false, "kinetic_energy": "O 43%, Ni 41%", "motion": "stretches Ni–O"}, {"frequency_cm-1": 328, "symmetry": "B1u (∥ c)", "relative_intensity": 0, "raman_active": false, "kinetic_energy": "O 80%, Ni 18%", "motion": "turns BO₃ groups"}, {"frequency_cm-1": 334, "symmetry": "B3u (∥ a)", "relative_intensity": 29, "raman_active": false, "kinetic_energy": "O 57%, Ni 30%", "motion": "stretches Ni–O"}, {"frequency_cm-1": 351, "symmetry": "B1g", "relative_intensity": null, "raman_active": true, "kinetic_energy": "O 97%", "motion": "turns BO₃ groups"}, {"frequency_cm-1": 352, "symmetry": "B3u (∥ a)", "relative_intensity": 5, "raman_active": false, "kinetic_energy": "O 74%", "motion": "shifts BO₃ groups"}, {"frequency_cm-1": 354, "symmetry": "B2g", "relative_intensity": null, "raman_active": true, "kinetic_energy": "O 98%", "motion": "stretches Ni–O and Ga–O"}, {"frequency_cm-1": 359, "symmetry": "B3u (∥ a)", "relative_intensity": 5, "raman_active": false, "kinetic_energy": "Ni 58%, Ga 22%, O 19%"}, {"frequency_cm-1": 362, "symmetry": "B3g", "relative_intensity": null, "raman_active": true, "kinetic_energy": "O 99%", "motion": "stretches Ni–O and Ga–O"}, {"frequency_cm-1": 363, "symmetry": "B2u (∥ b)", "relative_intensity": 41, "raman_active": false, "kinetic_energy": "O 68%, Ni 17%", "motion": "stretches Ga–O"}, {"frequency_cm-1": 369, "symmetry": "B1g", "relative_intensity": null, "raman_active": true, "kinetic_energy": "O 78%", "motion": "shifts BO₃ groups"}, {"frequency_cm-1": 369, "symmetry": "B2u (∥ b)", "relative_intensity": 6, "raman_active": false, "kinetic_energy": "O 80%, Ni 17%", "motion": "turns BO₃ groups"}, {"frequency_cm-1": 374, "symmetry": "B1u (∥ c)", "relative_intensity": 7, "raman_active": false, "kinetic_energy": "O 90%", "motion": "stretches Ni–O and Ga–O"}, {"frequency_cm-1": 380, "symmetry": "B3u (∥ a)", "relative_intensity": 1, "raman_active": false, "kinetic_energy": "O 73%, Ni 18%", "motion": "turns BO₃ groups"}, {"frequency_cm-1": 385, "symmetry": "Ag", "relative_intensity": null, "raman_active": true, "kinetic_energy": "O 93%", "motion": "turns BO₃ groups"}, {"frequency_cm-1": 386, "symmetry": "Au", "relative_intensity": null, "raman_active": false, "kinetic_energy": "O 93%", "motion": "stretches Ni–O and Ga–O"}, {"frequency_cm-1": 436, "symmetry": "B1g", "relative_intensity": null, "raman_active": true, "kinetic_energy": "O 95%", "motion": "stretches Ni–O"}, {"frequency_cm-1": 440, "symmetry": "B2u (∥ b)", "relative_intensity": 0, "raman_active": false, "kinetic_energy": "O 86%", "motion": "stretches Ni–O and Ga–O"}, {"frequency_cm-1": 452, "symmetry": "Ag", "relative_intensity": null, "raman_active": true, "kinetic_energy": "O 88%", "motion": "stretches Ni–O"}, {"frequency_cm-1": 459, "symmetry": "B3u (∥ a)", "relative_intensity": 30, "raman_active": false, "kinetic_energy": "O 85%", "motion": "stretches Ni–O and Ga–O"}, {"frequency_cm-1": 469, "symmetry": "B3g", "relative_intensity": null, "raman_active": true, "kinetic_energy": "O 86%", "motion": "stretches Ga–O"}, {"frequency_cm-1": 474, "symmetry": "B2g", "relative_intensity": null, "raman_active": true, "kinetic_energy": "O 87%", "motion": "stretches Ga–O"}, {"frequency_cm-1": 476, "symmetry": "B3u (∥ a)", "relative_intensity": 8, "raman_active": false, "kinetic_energy": "O 83%, Ni 16%", "motion": "stretches Ni–O"}, {"frequency_cm-1": 478, "symmetry": "Au", "relative_intensity": null, "raman_active": false, "kinetic_energy": "O 87%", "motion": "stretches Ga–O"}, {"frequency_cm-1": 482, "symmetry": "B1u (∥ c)", "relative_intensity": 36, "raman_active": false, "kinetic_energy": "O 87%", "motion": "stretches Ga–O"}, {"frequency_cm-1": 486, "symmetry": "B2u (∥ b)", "relative_intensity": 10, "raman_active": false, "kinetic_energy": "O 87%", "motion": "stretches Ni–O"}, {"frequency_cm-1": 499, "symmetry": "Ag", "relative_intensity": null, "raman_active": true, "kinetic_energy": "O 87%", "motion": "stretches Ni–O"}, {"frequency_cm-1": 514, "symmetry": "B1g", "relative_intensity": null, "raman_active": true, "kinetic_energy": "O 79%", "motion": "stretches Ni–O and Ga–O"}, {"frequency_cm-1": 534, "symmetry": "B2u (∥ b)", "relative_intensity": 15, "raman_active": false, "kinetic_energy": "O 88%", "motion": "stretches Ni–O"}, {"frequency_cm-1": 547, "symmetry": "B3u (∥ a)", "relative_intensity": 0, "raman_active": false, "kinetic_energy": "O 82%", "motion": "stretches Ni–O"}, {"frequency_cm-1": 547, "symmetry": "Ag", "relative_intensity": null, "raman_active": true, "kinetic_energy": "O 92%", "motion": "stretches Ni–O and Ga–O"}, {"frequency_cm-1": 582, "symmetry": "B1g", "relative_intensity": null, "raman_active": true, "kinetic_energy": "O 89%", "motion": "stretches Ni–O"}, {"frequency_cm-1": 602, "symmetry": "Ag", "relative_intensity": null, "raman_active": true, "kinetic_energy": "O 95%", "motion": "stretches Ni–O and Ga–O"}, {"frequency_cm-1": 625, "symmetry": "B2u (∥ b)", "relative_intensity": 3, "raman_active": false, "kinetic_energy": "O 92%", "motion": "bends BO₃ groups"}, {"frequency_cm-1": 629, "symmetry": "B1g", "relative_intensity": null, "raman_active": true, "kinetic_energy": "O 91%", "motion": "stretches Ni–O and Ga–O"}, {"frequency_cm-1": 632, "symmetry": "B3u (∥ a)", "relative_intensity": 1, "raman_active": false, "kinetic_energy": "O 94%", "motion": "bends BO₃ groups"}, {"frequency_cm-1": 643, "symmetry": "B1g", "relative_intensity": null, "raman_active": true, "kinetic_energy": "O 93%", "motion": "bends BO₃ groups"}, {"frequency_cm-1": 646, "symmetry": "Ag", "relative_intensity": null, "raman_active": true, "kinetic_energy": "O 91%", "motion": "bends BO₃ groups"}, {"frequency_cm-1": 653, "symmetry": "B3u (∥ a)", "relative_intensity": 2, "raman_active": false, "kinetic_energy": "O 93%", "motion": "stretches Ni–O"}, {"frequency_cm-1": 657, "symmetry": "B3u (∥ a)", "relative_intensity": 0, "raman_active": false, "kinetic_energy": "O 93%", "motion": "bends BO₃ groups"}, {"frequency_cm-1": 660, "symmetry": "B2u (∥ b)", "relative_intensity": 0, "raman_active": false, "kinetic_energy": "O 92%", "motion": "stretches Ni–O"}, {"frequency_cm-1": 670, "symmetry": "Ag", "relative_intensity": null, "raman_active": true, "kinetic_energy": "O 94%", "motion": "bends BO₃ groups"}, {"frequency_cm-1": 670, "symmetry": "B1g", "relative_intensity": null, "raman_active": true, "kinetic_energy": "O 94%", "motion": "bends BO₃ groups"}, {"frequency_cm-1": 674, "symmetry": "B2u (∥ b)", "relative_intensity": 0, "raman_active": false, "kinetic_energy": "O 89%", "motion": "bends BO₃ groups"}, {"frequency_cm-1": 689, "symmetry": "B3g", "relative_intensity": null, "raman_active": true, "kinetic_energy": "B 77%, O 23%", "motion": "bends BO₃ groups"}, {"frequency_cm-1": 690, "symmetry": "Au", "relative_intensity": null, "raman_active": false, "kinetic_energy": "B 76%, O 24%", "motion": "bends BO₃ groups"}, {"frequency_cm-1": 690, "symmetry": "B2g", "relative_intensity": null, "raman_active": true, "kinetic_energy": "B 76%, O 24%", "motion": "bends BO₃ groups"}, {"frequency_cm-1": 691, "symmetry": "B1u (∥ c)", "relative_intensity": 16, "raman_active": false, "kinetic_energy": "B 76%, O 24%", "motion": "bends BO₃ groups"}, {"frequency_cm-1": 953, "symmetry": "B2u (∥ b)", "relative_intensity": 0, "raman_active": false, "kinetic_energy": "O 99%", "motion": "stretches B–O symmetrically"}, {"frequency_cm-1": 953, "symmetry": "B1g", "relative_intensity": null, "raman_active": true, "kinetic_energy": "O 99%", "motion": "stretches B–O symmetrically"}, {"frequency_cm-1": 954, "symmetry": "Ag", "relative_intensity": null, "raman_active": true, "kinetic_energy": "O 100%", "motion": "stretches B–O symmetrically"}, {"frequency_cm-1": 959, "symmetry": "B3u (∥ a)", "relative_intensity": 0, "raman_active": false, "kinetic_energy": "O 99%", "motion": "stretches B–O symmetrically"}, {"frequency_cm-1": 1235, "symmetry": "B2u (∥ b)", "relative_intensity": 100, "raman_active": false, "kinetic_energy": "B 76%, O 24%", "motion": "stretches B–O antisymmetrically"}, {"frequency_cm-1": 1244, "symmetry": "Ag", "relative_intensity": null, "raman_active": true, "kinetic_energy": "B 75%, O 25%", "motion": "stretches B–O antisymmetrically"}, {"frequency_cm-1": 1253, "symmetry": "B3u (∥ a)", "relative_intensity": 76, "raman_active": false, "kinetic_energy": "B 75%, O 24%", "motion": "stretches B–O antisymmetrically"}, {"frequency_cm-1": 1299, "symmetry": "B3u (∥ a)", "relative_intensity": 39, "raman_active": false, "kinetic_energy": "B 73%, O 26%", "motion": "stretches B–O antisymmetrically"}, {"frequency_cm-1": 1308, "symmetry": "Ag", "relative_intensity": null, "raman_active": true, "kinetic_energy": "B 73%, O 27%", "motion": "stretches B–O antisymmetrically"}, {"frequency_cm-1": 1315, "symmetry": "B2u (∥ b)", "relative_intensity": 9, "raman_active": false, "kinetic_energy": "B 72%, O 28%", "motion": "stretches B–O antisymmetrically"}, {"frequency_cm-1": 1320, "symmetry": "B1g", "relative_intensity": null, "raman_active": true, "kinetic_energy": "B 73%, O 27%", "motion": "stretches B–O antisymmetrically"}, {"frequency_cm-1": 1359, "symmetry": "B1g", "relative_intensity": null, "raman_active": true, "kinetic_energy": "B 71%, O 29%", "motion": "stretches B–O antisymmetrically"}]}, "structure": {"cell": {"a": 9.255, "b": 12.168, "c": 2.964}, "sites": [["Ni", "2a", 0, 0, 0], ["Ni", "2d", 0, 0.5, 0.5], ["Ni", "4g", 0.0012, 0.2816, 0], ["Ga", "4h", 0.2385, 0.8841, 0.5], ["B", "4h", 0.2288, 0.1389, 0.5], ["O", "4g", 0.11, 0.8567, 0], ["O", "4g", 0.1205, 0.4215, 0], ["O", "4h", 0.1231, 0.6403, 0.5], ["O", "4h", 0.1523, 0.0411, 0.5], ["O", "4h", 0.1543, 0.2376, 0.5]], "relaxed_in": "r²SCAN+U (U = 2.4 eV on Ni)", "starting_structure": "a measured one from the Crystallography Open Database"}, "ground_state": {"method": "r²SCAN+U", "program": "dft", "energy_above_hull_meV_per_atom": 0, "magnetic_order": "antiferromagnetic"}, "notes_on_the_results": {"notes": ["The field's k-mesh was a little too coarse. So HSE06's response is corrected by half of the change that PBEsol+U shows from that mesh to a converged one, since HSE06's electronic permittivity changed by about that share in our tests. Uncorrected, the mean electronic permittivity is 3.77. In our tests HSE06's electronic permittivity was 5% below the measured one in MnO, and 7 to 25% below PBEsol+U's in four oxides.", "The Born charges, as means over directions and each element's atoms, are 2.08 for Ni, 3.28 for Ga, 2.33 for B and −1.95 for O. A line's dipole needn't follow from the mean Born charges, since their principal values run from 0.71 to 3.15 for B and from −2.83 to −1.26 for O."]}, "run_times": {"this_property": ["r²SCAN+U finite-difference Γ-point phonons with their ground state (36 atoms, 28 k-points, spin-polarised): 55 min on 16 vCPUs (AMD EPYC).", "r²SCAN+U single point with Berry-phase polarisation, 37 runs (36 atoms, 48 k-points, spin-polarised): 2.1 to 6.7 min each on 16 vCPUs (AMD EPYC), summing to 2.2 h.", "HSE06 single point (36 atoms, 8 k-points, spin-polarised): 36 s on 16 vCPUs (AMD EPYC).", "HSE06 DFPT permittivity and Born charges with their ground state (36 atoms, 8 k-points, spin-polarised): 38 min on 16 vCPUs (AMD EPYC).", "PBEsol+U single point (36 atoms, 28 k-points, spin-polarised): 29 s on 4 vCPUs (AMD EPYC).", "PBEsol+U single point (36 atoms, 108 k-points, spin-polarised): 26 s on 16 vCPUs (AMD EPYC).", "PBEsol+U single point with band energies, 2 runs (36 atoms, 108 k-points, spin-polarised): 33 s (bands at 41 k-points) and 43 s (bands at 86 k-points) on 16 vCPUs (AMD EPYC).", "PBEsol+U DFPT permittivity and Born charges with their ground state, 2 runs (36 atoms, spin-polarised): 2.8 min (8 k-points) and 11 min (28 k-points, 112-point k-mesh for the field's response in a reduced basis) on 16 vCPUs (AMD EPYC).", "Together these used 64 vCPU-hours."]}}